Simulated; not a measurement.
{"formula": "ZrCrGe2", "space_group": "Pbam", "property": "magnetic moments under pressure", "method": {"name": "r²SCAN, from cells of slightly less and more volume with the shape and atoms relaxed, at 0 K", "program": "dft", "known_error": "In our tests of r²SCAN on three strongly magnetic metals, the net moment's fall with pressure was within 12% of the measured one in two of them, but three times too small in YFe₂, and in 29 crystals whose d ln m/d ln V was 1 or more, another meta-GGA found no magnetic order in half, and typically differed by a factor of two in the rest."}, "notes": ["The remaining notes are on the crystal's structure and ground state.", "r²SCAN can give a metal moments that are too large, or that the real one lacks, and can choose the wrong order."], "caution": "The crystal's structure or ground state is in some doubt; see the notes after the results.", "values": {"log_moment_slope_with_log_volume": 1.98, "hydrostatic_bulk_modulus_GPa": 110}, "structure": {"cell": {"a": 9.507, "b": 10.32, "c": 8.113}, "sites": [["Zr", "4g", 0.1678, 0.1816, 0], ["Zr", "8i", 0.1701, 0.4528, 0.2467], ["Cr", "4e", 0, 0, 0.2474], ["Cr", "8i", 0.0798, 0.7538, 0.2504], ["Ge", "4g", 0.0389, 0.6171, 0], ["Ge", "4g", 0.1348, 0.9006, 0], ["Ge", "4h", 0.0343, 0.6179, 0.5], ["Ge", "4h", 0.1296, 0.9037, 0.5], ["Ge", "8i", 0.1728, 0.1821, 0.345]], "relaxed_in": "r²SCAN", "starting_structure": "a calculated one from the Materials Project"}, "ground_state": {"method": "r²SCAN", "program": "dft", "energy_above_hull_meV_per_atom": 0, "magnetic_order": "antiferromagnetic"}, "notes_on_the_results": {"notes": ["With 2% less and more volume (steps of 0.02 in ln V), and the shape and atoms relaxed, in the same magnetic order, the pressure changes by +2.26 and −2.12 GPa, which is a bulk modulus of 110 GPa. Each 1% of volume changes a by 0.39%, b by 0.40% and c by 0.21%.", "The integral of the spin density's size, which is 0.82 μB per atom, changes by −4.25% when squeezed and by +3.67% when stretched, so d ln m/d ln V is 1.98.", "The remaining notes are on the crystal's structure and ground state.", "In its magnetic order, a distortion shifts atoms by up to 0.01 Å, which is averaged out in the structure that is given."]}, "run_times": {"this_property": ["r²SCAN relaxation in a fixed cell, 7 runs (96 atoms, 54 k-points, spin-polarised): from 7.8 min to 16 min (both of those: 4 steps) on 16 vCPUs (Intel Xeon), summing to 77 min."]}}